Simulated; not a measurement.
{"formula": "CsAsF4", "space_group": "P2_1", "property": "infrared spectrum", "method": {"name": "r²SCAN, from the harmonic vibrations at Γ and the Born charges", "program": "dft", "known_error": "In our tests of r²SCAN on 200 measured infrared and Raman lines of 41 crystals, half of the frequencies were within 1.6% and nine in ten within 7%, soft ones worst, but no intensity was compared with a measurement."}, "notes": ["By symmetry, the optical modes are 17A + 16B, seen in both Raman and infrared spectra.", "Only a few kinds of bond are examined in naming a mode's motion, so it may also stretch others.", "The lines are at their harmonic, transverse frequencies. Stability away from Γ wasn't calculated. Intensities are areas, averaged over directions and for a mole of the formula as it's written. A relative one has the largest as 100. Brackets give the direction of the field that is absorbed. Only the main shares of the kinetic energy are given.", "The remaining notes are on the crystal's structure and ground state.", "The gap of a halide in r²SCAN is typically 25 to 35% too narrow, by our tests."], "structure": {"cell": {"a": 6.611, "b": 4.809, "c": 8.495, "beta": 111.87}, "sites": [["Cs", "2a", 0.0985, 0, 0.282], ["As", "2a", 0.4565, 1.0081, 0.8086], ["F", "2a", 0.1544, -0.0049, 0.6623], ["F", "2a", 0.233, 0.4756, 0.0892], ["F", "2a", 0.4529, 0.6437, 0.7804], ["F", "2a", 0.4963, 0.586, 0.3769]], "relaxed_in": "r²SCAN", "starting_structure": "a measured one from the Crystallography Open Database"}, "values": {"infrared_active_lines": 33, "strongest_line_cm-1": 365, "its_intensity_km_per_mol": 387, "total_intensity_km_per_mol": 1307, "highest_polar_longitudinal_frequency_cm-1": 652, "lines": [{"frequency_cm-1": 24, "symmetry": "B (⊥ b)", "relative_intensity": 0, "raman_active": true, "kinetic_energy": "Cs 48%, As 28%, F 24%"}, {"frequency_cm-1": 32, "symmetry": "A (∥ b)", "relative_intensity": 0, "raman_active": true, "kinetic_energy": "Cs 42%, As 33%, F 25%", "motion": "shifts AsF₄ groups"}, {"frequency_cm-1": 44, "symmetry": "A (∥ b)", "relative_intensity": 0, "raman_active": true, "kinetic_energy": "Cs 53%, F 27%, As 20%"}, {"frequency_cm-1": 57, "symmetry": "B (⊥ b)", "relative_intensity": 0, "raman_active": true, "kinetic_energy": "F 53%, Cs 33%"}, {"frequency_cm-1": 58, "symmetry": "A (∥ b)", "relative_intensity": 3, "raman_active": true, "kinetic_energy": "Cs 44%, F 43%"}, {"frequency_cm-1": 67, "symmetry": "A (∥ b)", "relative_intensity": 0, "raman_active": true, "kinetic_energy": "F 54%, Cs 34%"}, {"frequency_cm-1": 70, "symmetry": "B (⊥ b)", "relative_intensity": 7, "raman_active": true, "kinetic_energy": "Cs 47%, F 34%, As 19%"}, {"frequency_cm-1": 73, "symmetry": "B (⊥ b)", "relative_intensity": 6, "raman_active": true, "kinetic_energy": "Cs 50%, F 27%, As 23%"}, {"frequency_cm-1": 80, "symmetry": "A (∥ b)", "relative_intensity": 0, "raman_active": true, "kinetic_energy": "Cs 35%, F 34%, As 30%"}, {"frequency_cm-1": 81, "symmetry": "A (∥ b)", "relative_intensity": 0, "raman_active": true, "kinetic_energy": "F 61%, Cs 20%, As 18%"}, {"frequency_cm-1": 87, "symmetry": "A (∥ b)", "relative_intensity": 0, "raman_active": true, "kinetic_energy": "F 71%", "motion": "turns AsF₄ groups"}, {"frequency_cm-1": 92, "symmetry": "B (⊥ b)", "relative_intensity": 0, "raman_active": true, "kinetic_energy": "F 67%, As 18%, Cs 16%", "motion": "turns AsF₄ groups"}, {"frequency_cm-1": 98, "symmetry": "A (∥ b)", "relative_intensity": 2, "raman_active": true, "kinetic_energy": "F 90%", "motion": "turns AsF₄ groups"}, {"frequency_cm-1": 100, "symmetry": "B (⊥ b)", "relative_intensity": 0, "raman_active": true, "kinetic_energy": "F 93%", "motion": "turns AsF₄ groups"}, {"frequency_cm-1": 111, "symmetry": "B (⊥ b)", "relative_intensity": 3, "raman_active": true, "kinetic_energy": "F 88%", "motion": "turns AsF₄ groups"}, {"frequency_cm-1": 178, "symmetry": "A (∥ b)", "relative_intensity": 3, "raman_active": true, "kinetic_energy": "F 97%", "motion": "bends AsF₄ groups"}, {"frequency_cm-1": 181, "symmetry": "B (⊥ b)", "relative_intensity": 1, "raman_active": true, "kinetic_energy": "F 98%", "motion": "bends AsF₄ groups"}, {"frequency_cm-1": 204, "symmetry": "B (⊥ b)", "relative_intensity": 5, "raman_active": true, "kinetic_energy": "F 84%, As 16%", "motion": "bends AsF₄ groups"}, {"frequency_cm-1": 205, "symmetry": "A (∥ b)", "relative_intensity": 5, "raman_active": true, "kinetic_energy": "F 84%, As 16%", "motion": "bends AsF₄ groups"}, {"frequency_cm-1": 301, "symmetry": "A (∥ b)", "relative_intensity": 0, "raman_active": true, "kinetic_energy": "F 100%", "motion": "bends AsF₄ groups"}, {"frequency_cm-1": 302, "symmetry": "B (⊥ b)", "relative_intensity": 1, "raman_active": true, "kinetic_energy": "F 100%", "motion": "bends AsF₄ groups"}, {"frequency_cm-1": 312, "symmetry": "B (⊥ b)", "relative_intensity": 11, "raman_active": true, "kinetic_energy": "F 73%, As 27%", "motion": "bends AsF₄ groups"}, {"frequency_cm-1": 314, "symmetry": "A (∥ b)", "relative_intensity": 5, "raman_active": true, "kinetic_energy": "F 75%, As 25%", "motion": "bends AsF₄ groups"}, {"frequency_cm-1": 347, "symmetry": "A (∥ b)", "relative_intensity": 0, "raman_active": true, "kinetic_energy": "F 88%", "motion": "bends AsF₄ groups"}, {"frequency_cm-1": 347, "symmetry": "B (⊥ b)", "relative_intensity": 64, "raman_active": true, "kinetic_energy": "F 67%, As 33%", "motion": "bends AsF₄ groups"}, {"frequency_cm-1": 365, "symmetry": "B (⊥ b)", "relative_intensity": 100, "raman_active": true, "kinetic_energy": "F 84%, As 16%", "motion": "stretches As–F antisymmetrically"}, {"frequency_cm-1": 381, "symmetry": "A (∥ b)", "relative_intensity": 0, "raman_active": true, "kinetic_energy": "F 66%, As 33%", "motion": "stretches As–F antisymmetrically"}, {"frequency_cm-1": 414, "symmetry": "B (⊥ b)", "relative_intensity": 3, "raman_active": true, "kinetic_energy": "F 99%", "motion": "stretches As–F"}, {"frequency_cm-1": 434, "symmetry": "A (∥ b)", "relative_intensity": 0, "raman_active": true, "kinetic_energy": "F 100%", "motion": "stretches As–F"}, {"frequency_cm-1": 571, "symmetry": "A (∥ b)", "relative_intensity": 66, "raman_active": true, "kinetic_energy": "F 79%, As 21%", "motion": "stretches As–F antisymmetrically"}, {"frequency_cm-1": 572, "symmetry": "B (⊥ b)", "relative_intensity": 11, "raman_active": true, "kinetic_energy": "F 78%, As 22%", "motion": "stretches As–F antisymmetrically"}, {"frequency_cm-1": 627, "symmetry": "B (⊥ b)", "relative_intensity": 37, "raman_active": true, "kinetic_energy": "F 79%, As 21%", "motion": "stretches As–F"}, {"frequency_cm-1": 650, "symmetry": "A (∥ b)", "relative_intensity": 1, "raman_active": true, "kinetic_energy": "F 78%, As 22%", "motion": "stretches As–F"}]}, "ground_state": {"method": "r²SCAN", "program": "dft", "energy_above_hull_meV_per_atom": 0, "magnetic_order": "none"}, "notes_on_the_results": {"notes": ["The Born charges, as means over directions and each element's atoms, are 1.32 for Cs, 2.89 for As and −1.05 for F. A line's dipole needn't follow from the mean Born charges, since their principal values run from 2.25 to 3.97 for As and from −2.10 to −0.47 for F."]}, "run_times": {"this_property": ["r²SCAN DFPT Γ-point phonons, permittivity and Born charges with their ground state (12 atoms, 36 k-points, further k-points of its own for the field's response): 25 s on 16 vCPUs (AMD EPYC)."]}}